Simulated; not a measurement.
{"formula": "Y2FeAu", "space_group": "P4/mmm", "property": "altermagnetism and spin splitting", "method": {"name": "r²SCAN", "program": "dft", "known_error": "Its classing of a given order agreed with a second analysis for all 137 antiferromagnets in our tests, so it is as sure as the calculated order and structure."}, "notes": ["The values leave out spin–orbit coupling.", "The remaining notes are on the crystal's structure and ground state.", "r²SCAN puts the magnetic metals Cr, Fe and Co too low in energy beside many of their compounds, so one that has been made can seem unstable, most of all where that element is among its competing phases.", "r²SCAN can give a metal moments that are too large, or that the real one lacks, and can choose the wrong order."], "structure": {"cell": {"a": 3.491, "c": 7.244}, "sites": [["Y", "2g", 0, 0, 0.2438], ["Fe", "1c", 0.5, 0.5, 0], ["Au", "1d", 0.5, 0.5, 0.5]], "relaxed_in": "r²SCAN", "starting_structure": "a guess, made by putting other elements into a known structure and scaling its cell"}, "values": {"is_altermagnet": false, "largest_spin_moment_within_a_sphere_μB": 2.75}, "ground_state": {"method": "r²SCAN", "program": "dft", "energy_above_hull_meV_per_atom": 195, "magnetic_order": "antiferromagnetic"}, "notes_on_the_results": {"notes": ["In the calculated order, spins are parallel out to 6.98 Å, and opposed in all of the Fe–Fe pairs at 7.24 Å and in none at 7.81 Å. The real crystal's pattern can be another.", "It isn't an altermagnet, since a translation takes one spin's atoms to the other's, which makes the two spins' bands the same at every k-point. None of the orders that were searched is one."]}}